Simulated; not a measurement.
{"formula": "FePdTeO6", "space_group": "P4_2nm", "property": "band gap", "method": {"name": "HSE06, without phonons or spin–orbit coupling", "program": "dft", "known_error": "In our tests on 44 magnetic insulators of 3d metals, HSE06 missed the measured gap, mostly an edge of absorption, by 0.7 eV on average, and was usually too wide."}, "notes": ["The least direct gap is taken within one spin.", "HSE06's band edges were sought on its k-mesh, at points where the ground state's bands lie at or near their edges, and where its own levels pointed to a narrower gap. So a place that symmetry doesn't fix is usually taken from those bands, and is only rough.", "Spin–orbit coupling, which is left out, may change this gap.", "Coordinates of k are in the reciprocal axes of the conventional cell.", "The remaining notes are on the crystal's structure and ground state.", "r²SCAN+U can choose the wrong magnetic order, or give one to a crystal that really has none."], "caution": "Some of these results are doubtful; see the notes after them.", "values": {"band_gap_eV": 1.32, "gap_type": "indirect", "valence_top_at": "X", "conduction_bottom_at": "near k = (0.2, 0.2, 0.2)", "least_direct_gap_eV": 1.4, "least_direct_gap_at": "near k = (0.24, 0.23, 0.36)", "band_gap_with_spin_orbit_eV": null, "sizes_of_the_largest_moments_within_atomic_spheres_μB": {"Fe": 4.02, "Pd": 0.55}}, "structure": {"cell": {"a": 4.65, "c": 9.289}, "sites": [["Fe", "2a", 0, 0, 0], ["Pd", "2a", 0, 0, 0.331], ["Te", "2a", 0, 0, 0.6654], ["O", "4c", 0.1872, 0.1872, 0.8271], ["O", "4c", 0.1944, 0.1944, 0.508], ["O", "4c", 0.2044, 0.2044, 0.1592]], "relaxed_in": "r²SCAN+U (U = 2.5 eV on Fe)", "starting_structure": "a calculated one from the Alexandria database"}, "ground_state": {"method": "r²SCAN+U", "program": "dft", "energy_above_hull_meV_per_atom": 25, "band_gap_eV": 0.19, "band_gap_with_spin_orbit_eV": 0.18, "magnetic_order": "ferrimagnetic"}, "notes_on_the_results": {"notes": ["Both edges belong to the minority spin.", "HSE06 can hold up moments and open a false gap in a compound of a 4d or 5d metal that is really a metal, as many ruthenates and molybdates are.", "HSE06 with spin–orbit coupling isn't set up here for magnets. The change that the coupling makes in r²SCAN+U would leave a gap of 1.31 eV, but what it does to this partly filled shell there needn't hold in HSE06.", "The remaining notes are on the crystal's structure and ground state.", "A distortion to a lower symmetry strains the crystal by up to 1.3% and shifts atoms by up to 0.08 Å, which is averaged out in the structure that is given."]}, "run_times": {"this_property": ["HSE06 single point with band energies, 3 runs (18 atoms, 50 k-points, spin-polarised): from 2.0 min (bands at 10 k-points) to 2.7 min (bands at 21 k-points) on 16 vCPUs (AMD EPYC), summing to 6.9 min."]}}